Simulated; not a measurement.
{"formula": "Sr5Sb3F", "space_group": "I4/mcm", "property": "surface energy and band edges", "of": {"face": "(1 1 2)", "terminations": ["Sb, with Sr at 0.52 Å beneath it as cut", "2 Sr, with Sr at 1.27 Å beneath it as cut"]}, "method": {"name": "r²SCAN+rVV10 on a slab, with HSE06 for the band edges that are marked so", "program": "dft", "known_error": "In our tests on ten faces, ionisation energies were on average 0.4 eV off in HSE06 and 0.8 in r²SCAN, and up to 1.1 and 1.7 too low (MgO), and seven faces' affinities 0.3 and 0.4 eV off on average, and up to 0.9 and 1.2; the surface energy is untested."}, "notes": ["The band edges are the crystal's own, and leave out the face's states in the gap, which either side may hold.", "The slab's two sides differ, so its energy and stress are their means, and any pair of numbers is in the order of the terminations.", "The slab is bare and stoichiometric. A learned potential (PET-OMat) chose its cut and starting positions, from which r²SCAN+rVV10 relaxed it, with its middle held. A reconstruction may have been missed.", "The remaining notes are on the crystal's structure and ground state.", "Without spin–orbit coupling, a narrow gap in r²SCAN+rVV10 of a compound of Sb, Te, Hg or Tl can be too wide as well as too narrow.", "With spin–orbit coupling a gap in r²SCAN+rVV10 is usually too narrow, so it needn't be nearer the real one than the gap without."], "values": {"mean_surface_energy_J_per_m2": 0.72, "ionisation_energy_eV": [3.53, 2.54], "electron_affinity_eV": [2.57, 1.59], "ionisation_energy_hse06_eV": [3.61, 2.61], "electron_affinity_hse06_eV": [2.44, 1.43], "empty_surface_states_below_conduction_bottom_eV": 0.3, "mean_tensile_surface_stress_averaged_over_directions_N_per_m": 0.3, "outer_atoms_move_out_from_slab_middle_A": [{"Sb": -0.02}, {"Sr": -0.3}]}, "structure": {"cell": {"a": 8.93, "c": 14.608}, "sites": [["Sr", "4c", 0, 0, 0], ["Sr", "16l", 0.1497, 0.6497, 0.1412], ["Sb", "4a", 0, 0, 0.25], ["Sb", "8h", 0.3454, 0.8454, 0], ["F", "4b", 0, 0.5, 0.25]], "relaxed_in": "r²SCAN+rVV10", "starting_structure": "a guess, made by putting other elements into another crystal's structure, and relaxing or resizing it with learned potentials", "slab": {"atoms": 90, "thickness_A": 23.9, "surface_cell": {"a": 9.65, "b": 12.63, "gamma": 90.0}}}, "ground_state": {"method": "r²SCAN+rVV10", "program": "dft", "energy_above_hull_meV_per_atom": 0, "magnetic_order": "none"}, "notes_on_the_results": {"notes": ["The cut breaks 13.9 Sr–Sb (3.22 to 3.75 Å) and 2.5 Sr–F (2.47 Å) bonds per nm², besides 5.7 Sr–Sr (3.78 to 3.98 Å) contacts, for the two new faces together.", "The values leave out spin–orbit coupling, which takes the crystal's gap from 0.96 to 0.79 eV, and can move both band edges.", "Another cut of this face gives 0.69 J/m²."]}, "run_times": {"this_property": ["The learned potential PET-OMat, first guess at the structure, which DFT may not use (18 atoms): 7 s on 4 vCPUs (AMD EPYC).", "The learned potential PET-OMat, screening and relaxations of candidate slabs, 3 runs (at most 128 atoms): from 42 s (1 face) to 8.1 min (13 faces) on 16 vCPUs (AMD EPYC), summing to 10 min.", "r²SCAN+rVV10 relaxation in a fixed cell, 10 runs (cell with vacuum): from 25 s (36 atoms, 9 k-points, 5 steps) to 6.3 min (108 atoms, 6 k-points, 7 steps) on 16 vCPUs, summing to 22 min.", "r²SCAN+rVV10 single point, 18 runs: from 13 s (36 atoms, 4 k-points, cell with vacuum) to 4.5 min (90 atoms, 30 k-points, cell with vacuum) on 16 vCPUs, summing to 23 min.", "r²SCAN+rVV10 single point, 2 runs (18 atoms): 26 s (80 k-points) and 31 s (72 k-points) on 4 vCPUs (AMD EPYC).", "r²SCAN+rVV10 single point with band energies, 5 runs (cell with vacuum): from 1.7 min (54 atoms, 16 k-points, bands at 20 k-points) to 8.8 min (108 atoms, 6 k-points, bands at 14 k-points) on 16 vCPUs, summing to 24 min.", "r²SCAN+rVV10 single point with band energies, 2 runs (18 atoms, bands at 1 k-point): 10 s (3×3×3 k-mesh) and 12 s (32 k-points) on 4 vCPUs (AMD EPYC).", "HSE06 single point with band energies (18 atoms, 3×3×3 k-mesh, bands at 4 k-points): 24 s on 16 vCPUs (AMD EPYC).", "HSE06 single point, 4 runs (4 k-points, cell with vacuum): from 60 s (36 atoms) to 7.6 min (72 atoms) on 16 vCPUs (AMD EPYC), summing to 15 min.", "Together these used 25 vCPU-hours.", "These runs were for 5 cuts of its faces together."]}}